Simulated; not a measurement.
{"stack_from_the_bottom_up": "Cu(111) | Al8Mo3(010)", "subject": "The electrical resistance and the adhesion of a clean, sharp join of two conductors, as at the floor of a via in a chip's wiring.", "series": ["Sharp joins with Cu(111) (what changes is the other conductor, and with it the match of the lattices)", "Sharp joins with Al8Mo3(010) (what changes is the other conductor, and with it the match of the lattices)"], "method": {"structure": "Plane-wave PAW r²SCAN in our DFT code, at 0 K, with a smooth cutoff centred on 450 eV and no spin–orbit coupling. The slab has 157 atoms and 89 Å², with vacuum beyond it and a dipole correction. Its crystals share one plane lattice, at which each bulk was relaxed along the normal. Each lead's outer planes keep that bulk's spacing, and the upper ones move as one block. The rest was relaxed with 10 k-points in the plane and 0.2 eV of Gaussian smearing, without spin.", "search": "The learned potentials PET-MAD-XS and PET-MAD proposed forms, in 360 relaxations and short anneals. Those varied each crystal's translation and twin, and the number of each lead's atoms at its face (by whole formula units), which come from or go to its bulk. 2 of 2 independent searches ended within 0.01 J/m² of PET-MAD's lowest. r²SCAN relaxed 6 forms, and the lowest that kept both leads' crystals whole is given. The faces, their terminations and orientation, and the repeat were chosen, and not searched. The interfaces were kept sharp, so mixing and reaction weren't tried.", "resistance": "Landauer transmission at zero bias between two semi-infinite perfect crystals, from plane-wave PAW DFT in our DFT code, in r²SCAN, PBEsol and LAK (the meta-GGA of Lebeda, Aschebrock and Kümmel), all on one structure. The junction's potential comes from a slab of 292 atoms, with about 15 Å or more of each crystal, k-points that span 57 Å or more, Fermi–Dirac occupations at 300 K and no search for lower electronic states. Each crystal's potential comes from a bulk run of its own. The plane waves fade out smoothly around 450 eV in r²SCAN, 360 eV in PBEsol and 570 eV in LAK. The conductance per area, G, is averaged over the electrons' energies at 300 K, with the atoms at rest, and is summed over 62 inequivalent k-points in r²SCAN, on a fixed mesh of 12×10. With G₁ and G₂ the perfect crystals' ballistic conductances, the specific resistance is 1/G − (1/G₁ + 1/G₂)/2, a formula that takes the arriving electrons' directions to be randomised. 1 fΩ m² is 10⁻¹⁵ Ω m².", "adhesion": "The work of adhesion parts two materials. A bare lead is left with a perfect, pure face, for which any atoms come from or go to its bulk. Each half keeps the stack's plane lattice, and was shaken and relaxed by r²SCAN, with no search for reconstructions. The energies are single points with 20 k-points and 0.15 eV of smearing, extrapolated to none, each with a search for lower electronic states, which tries other magnetic orders in r²SCAN only. PBEsol and RPBE use r²SCAN's structures, scaled evenly to their own mean volume of the two leads."}, "checks_and_errors": {"resistance": "This method missed its lab check. On sharp joins of 27 pairs of elemental metals, the main method differed from the resistances measured in cold, mostly sputtered multilayers by a factor of 1.8 on average, with 16 too high, and several off by over threefold. A magnet counted by a quarter of the sum of its two spins' resistances. Without the 4 pairs that mix most in those samples the mean factor was 1.6. Where two pairs' measurements differ by over 75%, it ordered them rightly 83% of the time. Through a layer of h-BN it was many orders of magnitude under the one measurement, whose transferred sheet may not have been in clean contact. We found no usable measurement for a conducting liner, a residue or a compound's join. As a second code, SIESTA with TBtrans repeated 88 of our smaller junctions in PBEsol, on the same structures and by the same formula. Of those, 53 had a liner or residue, and 81 were drawn at random. It gave no result on 2 more. It hadn't finished 2 more. Our DFT code's whole resistance differed from SIESTA's by a median 1.9%, and by at most 17%.", "adhesion": "Works of adhesion missed our lab check, on 12 similar pairs, nearly all with Cu. Clean cells at 0 K differed from the measurements, most of which were made hot, by 99% of their size on average (10 too high).", "our_tests_of_these_stacks": "In 12 stacks, longer leads with refined k-points moved the resistance by under 4%, but by 9% through graphene. In eight, denser k-points moved the work by under 1%. Relaxing 4 Å more of each lead moved the work by up to 3%, and the resistance by up to 4% in six joins and by 5, 9 and 21% through three crystalline films. In 12 joins drawn at random, a search of twice the effort from another seed found a form over 0.01 J/m² lower once, by 0.02 J/m². Another orientation can change both values far more. ", "limits": "A real join is often rough, mixed or contaminated. A small repeat has no widely spaced misfit dislocations, and fixes the crystals' orientation and strain."}, "layers_in_r²SCAN": {"lower Cu": {"crystal": "fcc", "surface_cells": 16, "principal_strains_in_the_plane_percent": [2.9, -1.9], "strain_along_the_normal_percent": -0.4}, "upper Al8Mo3": {"crystal": "space group C2/m", "axes_of_its_indices_A": [9.2, 3.6, 10.0], "surface_cells": 1, "principal_strains_in_the_plane_percent": [1.9, -2.8], "strain_along_the_normal_percent": 0.1, "least_angle_between_its_closest_rows_and_those_of_the_crystal_below_deg": 1}, "atoms_added_to_the_lower_and_the_upper_lead's_perfect_face": [0, 0]}, "resistance": {"by_method": {"r²SCAN": {"specific_resistance_fOhm_m2": 28.4, "conductance_per_fOhm_m2": 0.02422, "perfect_crystal's_ballistic_conductance_per_fOhm_m2": {"lower Cu": 1.11, "upper Al8Mo3": 0.0403}, "percent_of_channels_reflected": {"lower Cu": 97.8, "upper Al8Mo3": 39.8}, "percent_that_must_reflect_for_want_of_a_channel_at_the_same_wavevector_of_this_cell": {"lower Cu": 97.0, "upper Al8Mo3": 3.0}, "change_in_the_resistance_on_every_other_k_point_percent": -1.9}, "PBEsol": {"specific_resistance_fOhm_m2": 25.4, "conductance_per_fOhm_m2": 0.02639, "perfect_crystal's_ballistic_conductance_per_fOhm_m2": {"lower Cu": 1.11, "upper Al8Mo3": 0.0415}, "percent_of_channels_reflected": {"lower Cu": 97.6, "upper Al8Mo3": 36.4}, "percent_that_must_reflect_for_want_of_a_channel_at_the_same_wavevector_of_this_cell": {"lower Cu": 96.0, "upper Al8Mo3": 3.0}, "change_in_the_resistance_on_every_other_k_point_percent": -3.0}, "LAK": {"specific_resistance_fOhm_m2": 31.8, "conductance_per_fOhm_m2": 0.02214, "perfect_crystal's_ballistic_conductance_per_fOhm_m2": {"lower Cu": 1.11, "upper Al8Mo3": 0.0388}, "percent_of_channels_reflected": {"lower Cu": 98.0, "upper Al8Mo3": 42.9}, "percent_that_must_reflect_for_want_of_a_channel_at_the_same_wavevector_of_this_cell": {"lower Cu": 96.0, "upper Al8Mo3": 0.0}, "change_in_the_resistance_on_every_other_k_point_percent": 0.7}}, "range_across_methods_as_percent_of_their_mean": 22.6, "what_it_adds_to_a_via_of_10_by_10_nm_in_r²SCAN_ohm": 284, "specific_resistance_if_the_join_scattered_every_electron_at_random_from_r²SCAN's_leads_fOhm_m2": 12.9}, "adhesion": {"lower Cu | upper Al8Mo3": {"work_of_adhesion_J_m2": {"r²SCAN": 2.99, "PBEsol": 3.17, "RPBE": 2.39}, "work_functions_of_the_parted_faces_in_r²SCAN_eV": {"lower half": 4.82, "upper half": 4.47}}}, "other_low_forms": [{"r²SCAN_energy_over_the_given_form_J_m2": 0.018, "r²SCAN_specific_resistance_fOhm_m2": 29.0, "doubts": ["Some of these results are doubtful; see the notes after them."], "notes_on_the_results": {"doubts": ["In r²SCAN: a crystal has few channels. "]}}], "bonds_and_charges_in_r²SCAN": {"lower Cu | upper Al8Mo3": {"spacing_of_the_two_first_layers_A": 2.15, "their_ranges_of_heights_A": [0.48, 0.31], "pairs_of_the_two_materials": {"Cu-Al": {"shortest_A": 2.37, "within_3.04_A": {"per_nm2": 27.9, "mean_A": 2.63}}, "Cu-Mo": {"shortest_A": 2.54, "within_3.32_A": {"per_nm2": 12.3, "mean_A": 2.81}}}, "atoms_at_the_interface": {"lower Cu": {"Cu": {"atoms": 16, "mean_hirshfeld_moment_muB": 0.0}}, "upper Al8Mo3": {"Al": {"atoms": 8, "mean_hirshfeld_moment_muB": 0.0}, "Mo": {"atoms": 3, "mean_hirshfeld_moment_muB": 0.0}}}}, "the leads' deeper relaxed planes": {"lower Cu": {"Cu": {"atoms": 32, "mean_hirshfeld_moment_muB": 0.0}}, "upper Al8Mo3": {"Al": {"atoms": 24, "mean_hirshfeld_moment_muB": 0.0}, "Mo": {"atoms": 9, "mean_hirshfeld_moment_muB": 0.0}}}}, "notes": ["In r²SCAN, PBEsol and LAK: a crystal has few channels. ", "r²SCAN found moments of up to 0.7 μB in the stack and 0.7 μB in the upper half, counting the slab's far faces. The other methods' single points lost them, so those moments may be an artefact of r²SCAN."], "structure": {"about": "The relaxed slab. Its first 32 atoms and its next 33 are perfect crystal, which the lower and the upper lead continue.", "cell_A": [[9.1456, 0.0, 0.0], [2.3506, 9.7822, 0.0], [0.0, 0.0, 35.0]], "atoms_A": [["Cu", 4.199, 4.265, 8.556], ["Cu", 6.632, 4.877, 8.556], ["Cu", 9.066, 5.488, 8.556], ["Cu", 2.353, 6.099, 8.556], ["Cu", 4.787, 6.711, 8.556], ["Cu", 7.22, 7.322, 8.556], ["Cu", 9.653, 7.934, 8.556], ["Cu", 2.941, 8.545, 8.556], ["Cu", 5.374, 9.156, 8.556], ["Cu", 7.808, 9.768, 8.556], ["Cu", 7.89, 0.597, 8.556], ["Cu", 1.178, 1.208, 8.556], ["Cu", 3.611, 1.82, 8.556], ["Cu", 6.045, 2.431, 8.556], ["Cu", 8.478, 3.042, 8.556], ["Cu", 1.766, 3.654, 8.556], ["Cu", 5.249, 5.332, 6.5], ["Cu", 7.682, 5.943, 6.5], ["Cu", 10.115, 6.554, 6.5], ["Cu", 3.403, 7.166, 6.5], ["Cu", 5.836, 7.777, 6.5], ["Cu", 8.27, 8.389, 6.5], ["Cu", 10.703, 9.0, 6.5], ["Cu", 3.991, 9.611, 6.5], ["Cu", 4.073, 0.44, 6.5], ["Cu", 6.507, 1.052, 6.5], ["Cu", 8.94, 1.663, 6.5], ["Cu", 2.228, 2.275, 6.5], ["Cu", 4.661, 2.886, 6.5], ["Cu", 7.094, 3.497, 6.5], ["Cu", 9.528, 4.109, 6.5], ["Cu", 2.815, 4.72, 6.5], ["Al", 9.166, 2.835, 24.182], ["Al", 5.437, 4.597, 24.182], ["Al", 8.086, 5.475, 24.182], ["Al", 6.517, 1.956, 24.182], ["Al", 1.664, 6.419, 24.182], ["Al", 3.794, 1.013, 24.182], ["Al", 9.778, 9.022, 24.182], ["Al", 7.176, 8.192, 24.182], ["Mo", 2.729, 3.716, 24.182], ["Mo", 1.075, 0.378, 24.182], ["Mo", 4.382, 7.054, 24.182], ["Al", 4.594, 2.835, 26.001], ["Al", 10.01, 4.597, 26.001], ["Al", 3.513, 5.475, 26.001], ["Al", 1.945, 1.956, 26.001], ["Al", 6.236, 6.419, 26.001], ["Al", 8.367, 1.013, 26.001], ["Al", 5.205, 9.022, 26.001], ["Al", 2.603, 8.192, 26.001], ["Mo", 7.302, 3.716, 26.001], ["Mo", 5.648, 0.378, 26.001], ["Mo", 8.955, 7.054, 26.001], ["Al", 9.166, 2.835, 27.819], ["Al", 5.437, 4.597, 27.819], ["Al", 8.086, 5.475, 27.819], ["Al", 6.517, 1.956, 27.819], ["Al", 1.664, 6.419, 27.819], ["Al", 3.794, 1.013, 27.819], ["Al", 9.778, 9.022, 27.819], ["Al", 7.176, 8.192, 27.819], ["Mo", 2.729, 3.716, 27.819], ["Mo", 1.075, 0.378, 27.819], ["Mo", 4.382, 7.054, 27.819], ["Cu", 1.023, 1.099, 14.707], ["Cu", 3.385, 1.747, 14.666], ["Cu", 5.783, 2.34, 14.583], ["Cu", 8.213, 2.845, 14.613], ["Cu", 1.541, 3.5, 14.632], ["Cu", 4.078, 4.116, 14.643], ["Cu", 6.582, 4.763, 14.649], ["Cu", 9.025, 5.292, 14.628], ["Cu", 2.321, 5.877, 14.684], ["Cu", 4.73, 6.5, 14.68], ["Cu", 7.097, 7.175, 14.785], ["Cu", 9.534, 7.719, 14.862], ["Cu", 2.82, 8.328, 14.89], ["Cu", 5.296, 9.021, 14.998], ["Cu", 7.762, 9.692, 15.06], ["Cu", 7.828, 0.425, 14.848], ["Cu", 2.075, 2.116, 12.593], ["Cu", 4.488, 2.736, 12.56], ["Cu", 6.925, 3.373, 12.58], ["Cu", 9.358, 3.94, 12.574], ["Cu", 2.673, 4.553, 12.613], ["Cu", 5.13, 5.183, 12.6], ["Cu", 7.575, 5.837, 12.632], ["Cu", 10.023, 6.427, 12.665], ["Cu", 3.306, 7.018, 12.671], ["Cu", 5.735, 7.645, 12.69], ["Cu", 8.176, 8.267, 12.779], ["Cu", 10.62, 8.84, 12.733], ["Cu", 3.912, 9.443, 12.758], ["Cu", 4.0, 0.28, 12.776], ["Cu", 6.419, 0.891, 12.708], ["Cu", 8.825, 1.488, 12.622], ["Cu", 3.133, 3.192, 10.558], ["Cu", 5.567, 3.805, 10.558], ["Cu", 7.996, 4.434, 10.573], ["Cu", 1.291, 5.038, 10.597], ["Cu", 3.728, 5.646, 10.593], ["Cu", 6.175, 6.262, 10.595], ["Cu", 8.619, 6.887, 10.621], ["Cu", 1.909, 7.483, 10.617], ["Cu", 4.345, 8.09, 10.628], ["Cu", 6.791, 8.698, 10.652], ["Cu", 9.217, 9.3, 10.651], ["Cu", 0.166, 0.117, 10.621], ["Cu", 2.599, 0.723, 10.63], ["Cu", 5.022, 1.337, 10.615], ["Cu", 7.438, 1.966, 10.599], ["Cu", 0.716, 2.571, 10.567], ["Al", 9.321, 2.805, 16.754], ["Al", 5.328, 4.612, 16.757], ["Al", 7.944, 5.55, 16.751], ["Al", 6.681, 1.88, 16.737], ["Al", 1.618, 6.438, 16.872], ["Al", 3.806, 0.995, 16.887], ["Al", 9.822, 9.004, 17.028], ["Al", 7.094, 8.219, 17.046], ["Mo", 2.748, 3.716, 16.92], ["Mo", 1.13, 0.043, 17.029], ["Mo", 4.324, 7.397, 17.018], ["Al", 4.626, 2.844, 18.625], ["Al", 9.986, 4.585, 18.624], ["Al", 3.5, 5.49, 18.653], ["Al", 1.962, 1.944, 18.66], ["Al", 6.217, 6.369, 18.727], ["Al", 8.384, 1.06, 18.727], ["Al", 5.261, 9.05, 18.911], ["Al", 2.537, 8.164, 18.901], ["Mo", 7.304, 3.713, 18.695], ["Mo", 5.676, 0.375, 18.742], ["Mo", 8.924, 7.056, 18.745], ["Al", 9.185, 2.854, 20.518], ["Al", 5.418, 4.576, 20.519], ["Al", 8.091, 5.442, 20.529], ["Al", 6.513, 1.987, 20.527], ["Al", 1.634, 6.338, 20.554], ["Al", 3.825, 1.094, 20.556], ["Al", 9.759, 9.031, 20.574], ["Al", 7.192, 8.182, 20.572], ["Mo", 2.73, 3.716, 20.538], ["Mo", 1.089, 0.386, 20.557], ["Mo", 4.365, 7.043, 20.556], ["Al", 4.593, 2.849, 22.377], ["Al", 10.011, 4.582, 22.377], ["Al", 3.512, 5.46, 22.364], ["Al", 1.945, 1.971, 22.364], ["Al", 6.228, 6.399, 22.357], ["Al", 8.375, 1.033, 22.358], ["Al", 5.206, 9.025, 22.347], ["Al", 2.601, 8.188, 22.345], ["Mo", 7.302, 3.716, 22.366], ["Mo", 5.659, 0.383, 22.367], ["Mo", 8.945, 7.048, 22.366]]}, "run_times": ["r²SCAN relaxation of a bulk crystal, in our DFT code (1 atoms): 5 s on 8 vCPUs (AMD EPYC).", "r²SCAN relaxation of a bulk crystal, in our DFT code (11 atoms): 91 s on 16 vCPUs (AMD EPYC).", "r²SCAN relaxation of the bulk crystals on their common plane lattice, in our DFT code (11 atoms): 111 s on 16 vCPUs (AMD EPYC).", "search for the stack's forms with the learned potentials PET-MAD-XS and PET-MAD, 2 runs (157 atoms): 765 to 794 s each on 16 vCPUs (AMD EPYC).", "r²SCAN relaxation of the stack, in our DFT code, 6 runs (152 to 157 atoms): 146 to 1,264 s each on 32 vCPUs (AMD EPYC, Intel Xeon).", "r²SCAN single point of a strained bulk crystal, in our DFT code (1 atoms): 47 s on 16 vCPUs (AMD EPYC).", "r²SCAN single point, in our DFT code, 2 runs (157 atoms): 3,309 to 3,452 s each on 32 vCPUs (Intel Xeon).", "r²SCAN relaxation of one of the parted halves, in our DFT code, 2 runs (77 to 80 atoms): 86 to 105 s each on 16 vCPUs (Intel Xeon 6975P-C).", "r²SCAN single point, in our DFT code, 2 runs (77 to 80 atoms): 697 to 1,299 s each on 16 vCPUs (AMD EPYC).", "PBEsol relaxation of a bulk crystal, in our DFT code (1 atoms): 5 s on 8 vCPUs (AMD EPYC).", "PBEsol relaxation of a bulk crystal, in our DFT code (11 atoms): 146 s on 16 vCPUs (Intel Xeon 6975P-C).", "PBEsol single point, in our DFT code (80 atoms): 751 s on 16 vCPUs (Intel Xeon).", "RPBE relaxation of a bulk crystal, in our DFT code (1 atoms): 5 s on 8 vCPUs (AMD EPYC).", "RPBE relaxation of a bulk crystal, in our DFT code (11 atoms): 166 s on 16 vCPUs (Intel Xeon 6975P-C).", "RPBE single point, in our DFT code (80 atoms): 1,202 s on 16 vCPUs (Intel Xeon).", "PBEsol single point, in our DFT code, 2 runs (77 to 157 atoms): 14 to 28 s each on one H100.", "RPBE single point, in our DFT code, 2 runs (77 to 157 atoms): 16 to 36 s each on one H100.", "r²SCAN transmission in our DFT code, 2 runs (292 atoms): 182 to 183 s each on one H100.", "PBEsol transmission in our DFT code (292 atoms): 147 s on one H100.", "LAK transmission in our DFT code (292 atoms): 248 s on one H100."]}